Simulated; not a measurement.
{"formula": "LiIO3", "space_group": "Pna2_1", "property": "elastic stiffness", "method": {"name": "r²SCAN, from the stresses under small strains with the atoms relaxed, at 0 K", "program": "dft", "known_error": "In our tests of r²SCAN on semiconductors and insulators without moments, the bulk modulus was typically 6% from the measured one (167 crystals), and the shear modulus 4%, mostly too high (57)."}, "notes": ["The values leave out spin–orbit coupling.", "The remaining notes are on the crystal's structure and ground state.", "The gap in r²SCAN is typically 20 to 30% too narrow, by our tests."], "caution": "Some of these results are doubtful; see the notes after them.", "values": {"bulk_modulus_GPa": null, "shear_modulus_GPa": null, "young_modulus_GPa": null, "poisson_ratio": null, "elastically_stable": null, "elastic_constants_GPa": null, "density_g_per_cm3": 4.24}, "measured": ["Measured on LiIO3 (α, hexagonal, P63): density 4.5 g/cm³ (293 K).", "Measured on LiIO3 (point group 6, P63): density 4.5 g/cm³.", "Measured on LiIO3 (P63): density 4.487 g/cm³ (298 K)."], "structure": {"cell": {"a": 9.383, "b": 5.813, "c": 5.224}, "sites": [["Li", "4a", 0.0182, 0.0813, 0], ["I", "4a", 0.1808, 0.5727, 0.0411], ["O", "4a", 0.0763, 0.3515, 0.1978], ["O", "4a", 0.1225, 0.8249, 0.2139], ["O", "4a", 0.1522, 0.0274, 0.7043]], "relaxed_in": "r²SCAN", "starting_structure": "a calculated one from the Materials Project"}, "ground_state": {"method": "r²SCAN", "program": "dft", "energy_above_hull_meV_per_atom": 0, "magnetic_order": "none"}, "notes_on_the_results": {"notes": ["A strain of about 1% moves atoms by up to 0.24 Å, too far for the stresses to be taken as linear in it, so there are no reliable elastic constants. The crystal is very soft along that motion, or unstable. Atoms of the site O3, counting that element's sites in the structure's order, move furthest, one of them roughly along [1−21], under the strain ε₃ = −1%, ε₆ = +1.5% (x along a and y in the plane of a and b).", "A linear fit to the stresses all the same gives, in GPa, C₁₁ = 98.7, C₁₂ = 31.8, C₁₃ = 6.0, C₂₂ = 69.0, C₂₃ = 5.3, C₃₃ = 34.9, C₄₄ = 15.4, C₅₅ = 9.3, C₆₆ = 15.3 (atoms relaxed under strains of about 1%, x along a and y in the plane of a and b). Hill's mean of those gives a bulk modulus of 28.1 GPa and a shear modulus of 17.0 GPa. These numbers may be far off, and don't count as results."]}, "run_times": {"this_property": ["r²SCAN relaxation in a fixed cell for the elastic constants, 6 runs (20 atoms, 72 k-points): from 24 s (6 steps) to 32 s (9 steps) on 16 vCPUs (AMD EPYC), summing to 2.7 min."]}}